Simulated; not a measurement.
{"formula": "CaIn3Ga", "space_group": "C2/m", "property": "relaxed structure and formation energy", "method": {"name": "r²SCAN", "program": "our DFT code", "known_error": "On alloys and other crystals with few anions or none in our tests, it missed measured formation enthalpies by 0.05 eV per atom and volumes by 1.5% on average. Its competing phases and elements may have used any of our builds. Put on one zero, their energies agreed within 0.13 meV per atom in nine of ten, but about one magnetic run in fifty ended in another state."}, "notes": ["DFT took every step of the relaxation. No distortion of lower symmetry was looked for, except any that an order of spins or orbitals brings, so the crystal may be unstable against one.", "The hull is built from a list of measured and predicted phases of these elements, in the same method. Most of those were relaxed by a learned potential and then loosely by DFT, which in a few left the potential's cell as it was.", "The states at the Fermi level are averaged over about 0.1 eV.", "A label such as In1 counts that element's sites, in the structure's order.", "The formation energy is relative to fcc Ca, tetragonal In and α-Ga.", "Our list of phases has no other structure of this formula, so none was compared."], "caution": "Some of these results are doubtful; see the notes after them.", "values": {"formation_energy_eV_per_atom": -0.288, "energy_above_hull_meV_per_atom": 85, "cohesive_energy_eV_per_atom": 2.71, "band_gap_eV": 0.0, "states_at_fermi_level_per_eV_per_atom": 0.38, "unenhanced_sommerfeld_coefficient_mJ_per_K2_per_mol_of_atoms": 0.89, "density_g_per_cm3": 6.02, "volume_Å3_per_atom": 25.05, "magnetic_order": "none", "dimensions_of_bonding": 3, "is_polar": false, "nearest_neighbours_Å": {"Ga–Ga": 2.61, "In–Ga": 2.85, "Ca–Ga": 3.25}, "neighbours": {"Ca": "4 Ga (2 at 3.25 and 2 at 3.52 Å), 8 In at 3.31 to 3.46 Å and 1 Ca at 3.87 Å", "In1": "2 Ga at 2.88 Å, 6 In at 2.95 to 3.50 Å and 2 Ca at 3.36 and 3.44 Å", "In2": "1 Ga at 2.85 Å, 8 In at 3.04 to 3.66 Å and 3 Ca (1 at 3.40 and 2 at 3.44 Å)", "In3": "1 Ga at 2.98 Å, 5 In (2 at 3.04, 2 at 3.19 and 1 at 3.23 Å) and 3 Ca (2 at 3.31 and 1 at 3.46 Å)", "Ga": "1 Ga at 2.61 Å, 4 In (1 at 2.85, 2 at 2.88 and 1 at 2.98 Å) and 4 Ca (2 at 3.25 and 2 at 3.52 Å)"}, "lowest_mixture_of_other_formulas": [{"formula": "CaIn2", "space_group": "P6_3/mmc", "share_of_atoms": 0.45, "formation_energy_eV_per_atom": -0.594, "structure_is_from": "the Materials Project"}, {"formula": "In", "share_of_atoms": 0.3}, {"formula": "CaGa4", "space_group": "I4/mmm", "share_of_atoms": 0.25, "formation_energy_eV_per_atom": -0.422, "structure_is_from": "the Materials Project"}], "energy_above_that_mixture_meV_per_atom": 85, "lower_form_from_a_second_start": {"space_group": "C2/m", "cell": {"a": 14.113, "b": 4.556, "c": 8.048, "beta": 90.95}, "sites": [["Ca", "4i", 0.1366, 0, 0.484], ["In", "4i", 0.0351, 0, 0.8422], ["In", "4i", 0.3119, 0, 0.2054], ["In", "4i", 0.3281, 0, 0.8425], ["Ga", "4i", 0.5013, 0, 0.3443]]}}, "structure": {"cell": {"a": 14.741, "b": 4.898, "c": 7.27, "beta": 107.33}, "sites": [["Ca", "4i", 0.1263, 0, 0.4705], ["In", "4i", 0.074, 0, 0.9009], ["In", "4i", 0.2767, 0, 0.1956], ["In", "4i", 0.3467, 0, 0.8146], ["Ga", "4i", 0.4791, 0, 0.3122]], "relaxed_in": "r²SCAN", "before_relaxation": {"source": "a calculated one from the Alexandria database", "space_group": "C2/m", "cell": {"a": 15.262, "b": 5.166, "c": 6.913, "beta": 109.38}, "sites": [["Ca", "4i", 0.1227, 0, 0.4676], ["In", "4i", 0.0771, 0, 0.911], ["In", "4i", 0.279, 0, 0.2101], ["In", "4i", 0.3457, 0, 0.8114], ["Ga", "4i", 0.4803, 0, 0.2972]]}}, "repeats": [{"of": "relaxation and ground state", "report": ["VASP relaxed CaIn₃Ga again in r²SCAN, from our DFT code's structure but with its own starting spins, with VASP's own PAW files and energies of the elements. Our DFT code's values are in brackets.", "It has space group C2/m, with a = 15.347 Å (14.741 Å), b = 4.753 Å (4.898 Å), c = 7.360 Å (7.270 Å), β = 108.41° (107.33°), and no atom shifted by more than 0.094 Å within the cell.", "Formation energy: −0.289 eV per atom (−0.288).", "Volume: 25.47 Å³ per atom (25.05).", "Gap: 0.00 eV (0.00)."], "run_times": {"this_calculation": ["The learned potential PET-OMat, finite-difference Hessian to precondition DFT's relaxation, 2 runs (10 atoms): 11 to 12 s each on 4 vCPUs (AMD EPYC)."]}}], "notes_on_the_results": {"notes": ["Started from a learned potential's guess instead, DFT relaxes the crystal into another form, with space group C2/m and 25.87 Å³ per atom, which is 35 meV per atom lower, and which the energy above the hull doesn't count.", "Neighbours in that form: Ca has 4 Ga (2 at 3.17 and 2 at 3.31 Å), 8 In at 3.24 to 3.92 Å and 3 Ca (1 at 3.87 and 2 at 3.93 Å). In1 has 5 In (1 at 2.74, 2 at 3.17 and 2 at 3.70 Å), 2 Ga at 2.77 Å and 2 Ca at 3.24 and 3.54 Å. In2 has 1 Ga at 2.88 Å, 5 In (1 at 2.93, 2 at 3.04 and 2 at 3.17 Å) and 3 Ca (1 at 3.37 and 2 at 3.45 Å). In3 has 1 Ga at 2.86 Å, 7 In (3 at 2.93 to 3.04 and 4 at 3.70 to 3.90 Å) and 3 Ca (2 at 3.52 and 1 at 3.92 Å). Ga has 1 Ga at 2.51 Å, 4 In (2 at 2.77, 1 at 2.86 and 1 at 2.88 Å) and 4 Ca (2 at 3.17 and 2 at 3.31 Å).", "The other values and the later notes are of the crystal, and not of that form.", "No moments survive from a start with parallel spins."]}, "run_times": {"relaxation_and_ground_state": ["The learned potential PET-MAD, first guess at the structure, which DFT may not use (10 atoms): 13 s on 4 vCPUs (AMD EPYC).", "Our DFT code, r²SCAN single point, 4 runs (10 atoms): from 10 s (135 k-points, light settings) to 20 s (45 k-points, spin-polarised) on 4 vCPUs (Intel Xeon), summing to 62 s.", "Our DFT code, r²SCAN single point, 4 runs (10 atoms): from 7 s (144 k-points, spin-polarised, light settings) to 10 s (360 k-points) on 16 vCPUs (AMD EPYC), summing to 34 s.", "Our DFT code, r²SCAN relaxation, 6 runs (10 atoms): from 5 s (72 k-points, 2 steps) to 28 s (360 k-points, 7 steps) on 16 vCPUs (AMD EPYC), summing to 89 s.", "Our DFT code, r²SCAN single point with band energies (10 atoms, 200 k-points, bands at 282 k-points): 10 s on 16 vCPUs (AMD EPYC).", "Together these used 40 vCPU-minutes."]}}